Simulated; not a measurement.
{"formula": "CaSb3F15", "space_group": "P2_12_12_1", "property": "electric field gradients and quadrupole couplings", "method": {"name": "r²SCAN", "program": "dft", "known_error": "In our tests on 74 crystals, 83 quadrupole couplings of various elements lay typically 10% from the measured ones, and within 25% four times in five, though small ones can be far off."}, "notes": ["The gradients are for atoms at rest. Vzz is the tensor's principal value of largest size. A coupling is the size of eQVzz/h, for the isotope's tabulated quadrupole moment Q (Stone, IAEA, INDC(NDS)-0833, 2021). A site's number counts its element's sites in the structure's order.", "Spin–orbit coupling is left out, which can move the gradients at and beside Sb. In our tests it moved some heavy elements' by next to nothing, and Bi's in Bi₂Se₃ by over half.", "The remaining notes are on the crystal's structure and ground state.", "The gap of a halide in r²SCAN is typically 25 to 35% too narrow, by our tests."], "caution": "Some of these results are doubtful; see the notes after them.", "structure": {"cell": {"a": 10.663, "b": 10.263, "c": 11.382}, "sites": [["Ca", "4a", 0.1147, 0.2502, 0.3865], ["Sb", "4a", 0.0084, 0.7171, 0.7599], ["Sb", "4a", 0.1916, 0.009, 0.1039], ["Sb", "4a", 0.1933, 0.4928, 0.0999], ["F", "4a", 0.0328, 0.5464, 0.8209], ["F", "4a", 0.0401, 0.5875, 0.0847], ["F", "4a", 0.0693, 0.874, 0.1228], ["F", "4a", 0.0438, 0.2723, 0.5818], ["F", "4a", 0.0932, 0.0773, 0.9829], ["F", "4a", 0.105, 0.1128, 0.2177], ["F", "4a", 0.1255, 0.3994, 0.2306], ["F", "4a", 0.133, 0.3641, 0.9996], ["F", "4a", 0.1517, 0.5969, 0.6154], ["F", "4a", 0.1837, 0.8647, 0.5844], ["F", "4a", 0.1772, 0.7654, 0.8109], ["F", "4a", 0.2237, 0.0998, 0.4934], ["F", "4a", 0.2362, 0.4135, 0.4708], ["F", "4a", 0.219, 0.0726, 0.7269], ["F", "4a", 0.2516, 0.3774, 0.7037]], "relaxed_in": "r²SCAN", "starting_structure": "a guess, made by putting other elements into another crystal's structure, and relaxing or resizing it with learned potentials"}, "values": {"sites": {"Ca": {"Vzz_1e21_V_per_m2": -0.87, "asymmetry": 0.91, "isotope": "43Ca", "quadrupole_coupling_size_MHz": 0.86, "highest_NQR_line_MHz": 0.168}, "Sb1": {"Vzz_1e21_V_per_m2": -40.5, "asymmetry": 0.23, "Vzz_axis": "at 41° to its shortest bond (to F)", "isotope": "121Sb", "quadrupole_coupling_size_MHz": 532, "highest_NQR_line_MHz": 158}, "Sb2": {"Vzz_1e21_V_per_m2": 7.11, "asymmetry": 0.73, "Vzz_axis": "towards a neighbouring F", "isotope": "121Sb", "quadrupole_coupling_size_MHz": 93.3, "highest_NQR_line_MHz": 25.8}, "Sb3": {"Vzz_1e21_V_per_m2": -10.2, "asymmetry": 0.29, "Vzz_axis": "towards a neighbouring F", "isotope": "121Sb", "quadrupole_coupling_size_MHz": 134, "highest_NQR_line_MHz": 39.6}, "F1": {"Vzz_1e21_V_per_m2": 13.2, "asymmetry": 0.03}, "F2": {"Vzz_1e21_V_per_m2": 15.8, "asymmetry": 0.04}, "F3": {"Vzz_1e21_V_per_m2": 15.8, "asymmetry": 0.05}, "F4": {"Vzz_1e21_V_per_m2": 12.3, "asymmetry": 0.14}, "F5": {"Vzz_1e21_V_per_m2": 17.2, "asymmetry": 0.03}, "F6": {"Vzz_1e21_V_per_m2": 15.4, "asymmetry": 0.05}, "F7": {"Vzz_1e21_V_per_m2": 15.3, "asymmetry": 0.03}, "F8": {"Vzz_1e21_V_per_m2": 17.7, "asymmetry": 0.02}, "F9": {"Vzz_1e21_V_per_m2": 16.4, "asymmetry": 0.12}, "F10": {"Vzz_1e21_V_per_m2": 16.8, "asymmetry": 0.02}, "F11": {"Vzz_1e21_V_per_m2": 13.1, "asymmetry": 0.11}, "F12": {"Vzz_1e21_V_per_m2": 15.3, "asymmetry": 0.06}, "F13": {"Vzz_1e21_V_per_m2": 15.4, "asymmetry": 0.05}, "F14": {"Vzz_1e21_V_per_m2": 16.5, "asymmetry": 0.12}, "F15": {"Vzz_1e21_V_per_m2": 17.0, "asymmetry": 0.0}}}, "ground_state": {"method": "r²SCAN", "program": "dft", "energy_above_hull_meV_per_atom": 0, "magnetic_order": "none"}, "notes_on_the_results": {"notes": ["By Löwdin's projections, Sb1's p orbital along the axis of Vzz holds 0.67 electrons, and the two across it 0.38 each on average; Sb2's p orbital along the axis of Vzz holds 0.48 electrons, and the two across it 0.48 each on average; Sb3's p orbital along the axis of Vzz holds 0.48 electrons, and the two across it 0.48 each on average. These counts move charge from anions to cations, so they compare only between sites with like neighbours, and to about 0.03 electron. In our tests such counts followed large changes of a gradient, but not always those of about 10%.", "Where the asymmetry is near 1, Vzz's sign and axis say little."]}, "run_times": {"this_property": ["r²SCAN single point with electric field gradients (76 atoms, 36 k-points): 2.4 min on 16 vCPUs (Intel Xeon).", "r²SCAN single point (76 atoms, 36 k-points): 3.3 min on 16 vCPUs (Intel Xeon).", "Together these used 91 vCPU-minutes."]}}